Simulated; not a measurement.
{"formula": "Ba2Y2O5", "space_group": "C2/m", "property": "point defect", "of": {"defect": "interstitial Y"}, "method": {"name": "HSE06 supercell at one k-point, with the atoms held where r²SCAN left them after a search in PBEsol, and corrected for its size", "program": "VASP 6.6.1, with our DFT code for the band gap and the permittivities, and pydefect 0.10.1 for the correction", "known_error": "This sort of defect wasn't checked systematically, but donors' levels deeper than 0.1 eV were 0.3 eV from measured ones on average, and anion vacancies' 0.5 eV."}, "notes": ["Charges from +3 to +1 were calculated, in a supercell of 72 atoms whose images lie 11.1 Å apart. There, at one mean-value k-point, away from Γ, VASP relaxed six defect structures with PBEsol, and then, with r²SCAN, the best at each charge that the defect held. A relaxation stops, often at its first step in the second functional, once it is predicted to gain under 4 meV more in the first or 8 meV in the second, and that gain is counted. One that runs out of steps may have up to 50 meV left. The size correction (after Kumagai and Oba) uses a static permittivity of 13.9 to 19.9 by axis.", "Each charge's spin was chosen at a k-point that splits degenerate levels, and in PBEsol unless another came close there, so a higher one may be the true one. Only its likeliest places were calculated, so a lower one may have been missed. Only the nearest neighbours are listed, so longer bonds may be left out.", "The remaining notes are on the crystal's structure and ground state.", "The gap in r²SCAN is typically 20 to 30% too narrow, by our tests."], "caution": "Some of these results are doubtful; see the notes after them.", "structure": {"cell": {"a": 12.346, "b": 4.299, "c": 7.082, "beta": 123.71}, "sites": [["Ba", "4i", 0.3702, 0, 0.0214], ["Y", "4i", 0.1125, 0, 0.4132], ["O", "2a", 0, 0, 0], ["O", "4i", 0.1133, 0, 0.7265], ["O", "4i", 0.3442, 0, 0.6188]], "relaxed_in": "r²SCAN", "starting_structure": "a calculated one from the Alexandria database"}, "values": {"host_band_gap_eV": 4.35, "stable_charges": null, "transition_levels": [{"charges": "+3/+2", "above_valence_band_eV": 4.02, "below_conduction_band_eV": 0.33}, {"charges": "+2/+1", "above_valence_band_eV": null, "below_conduction_band_eV": null}, {"charges": "+1/0", "above_valence_band_eV": null, "below_conduction_band_eV": null}]}, "ground_state": {"method": "r²SCAN", "program": "our DFT code", "energy_above_hull_meV_per_atom": 56, "magnetic_order": "none"}, "notes_on_the_results": {"notes": ["VASP then ran HSE06 on two of the defect's structures and on the perfect cell, with the atoms held. Those are the states that were stable in r²SCAN or might become so, and the hybrid hasn't tested any other charge. The valence-band top is the perfect cell's highest level, moved by r²SCAN's step from its k-point to the true top, and the gap of 4.3 eV is HSE06's by our DFT code.", "As the Fermi level rises through the gap, the defect's charge seems to go from +3 to +2, then +1, then 0. (+3/+2) lies 4.02 eV above the valence-band top and 0.33 eV below the conduction-band bottom. (+2/+1) isn't settled: at a charge of +1, a further electron may well be held like the one before it, but this method can't show by how much. (+1/0) isn't settled: at a charge of +1, a further electron may well be held like the one before it, but this method can't show by how much. It isn't known whether the defect can turn negative.", "Counting from the valence-band top, the study from r²SCAN's energies, in the same gap, has (+3/+2) at 3.77 eV; (+2/+1) not settled; (+1/0) not settled. That study's energy at a charge of +2 isn't plain r²SCAN's, whose self-interaction tends to spread a carrier. The trapped electron's energy is taken from its orbital, as calculated in the same structure without that carrier. Not all of that study's levels are settled.", "At a charge of +3, it has 6 O at 2.28 Å. At a charge of +2, with one unpaired electron and 36% of the atoms' spin on one Y, it has 6 O at 2.31 to 2.36 Å.", "With self-interaction taken out, the study in r²SCAN traps an electron 0.58 eV from the conduction-band bottom, at a charge of +2. Methods can differ by half an eV or more on such a carrier, even on one structure.", "HSE06 often makes so wide a gap too narrow, by a few tenths of an eV or, in the widest, by over 2 eV, so levels may lie further from one edge or both than is given, and one just inside the true gap may be missed.", "The remaining notes are on the crystal's structure and ground state.", "Another structure of this formula, one built by analogy in space group Pbam, lies 5 meV per atom below the crystal."]}, "run_times": {"this_property": ["Our DFT code, r²SCAN single point (9 atoms, 72 k-points): 7 s on 4 vCPUs (Intel Xeon Platinum 8488C).", "Our DFT code, HSE06 single point with band energies (9 atoms, 36 k-points, bands at 3 k-points): 29 s on 16 vCPUs (AMD EPYC).", "Our DFT code, r²SCAN single point with band energies (9 atoms, 135 k-points, bands at 4 k-points): 6 s on 4 vCPUs (AMD EPYC 9R45).", "Our DFT code, r²SCAN DFPT Γ-point phonons, permittivity and Born charges with their ground state (9 atoms, 72 k-points, further k-points of its own for the field's response): 19 s on 16 vCPUs (AMD EPYC).", "pydefect, finite-size charge corrections, 13 runs: 2 to 3 s each on 4 vCPUs, summing to 28 s.", "Its runs, timed or not, include those on the perfect crystal, and the semilocal search for the defect's structures."]}}